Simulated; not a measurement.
{"formula": "MgCuSn2P4", "space_group": "I-4", "property": "orbital make-up of the electronic states", "method": {"name": "r²SCAN, with Löwdin's projections of the states", "program": "our DFT code", "known_error": "In our tests on 61 crystals, our DFT code and VASP agreed within 0.05 eV on a centre and 1 point on a share nine times in ten, but another choice of orbitals often changes a share by 10 to 60% of itself, and typically moves a centre by 0.1 eV, or by 0.3 for an early metal's d and 0.7 for a metal's p."}, "notes": ["Our DFT code projects the states on free atoms' orbitals, made orthogonal by Löwdin's method, and our own script averages over energy, so counts and shares are approximate.", "A shell's centre is the mean energy of the middle 80% of its filled states, over all its element's atoms, and its marks are the means around their 10% and 90% points. Its count includes its share of the bonds, so a formally empty shell has one too.", "Energies are from the Fermi level, and states are counted down to −12 eV, or −17 for Sn 5s, Sn 5p and P 3p. A shell may have gaps between its marks, so its centre is a mean and needn't be a level. Weight in a distant band can pull a mark far out, and the centre too.", "Densities of states are of both spins, and are converged to about 5%, except beside narrow peaks and in dips. Those at the Fermi level are averaged over about 0.1 eV, so beside a steep edge they take in its tail.", "The rest of the states lies in shells that aren't named, such as most elements' outer s, or in no orbital, as between the atoms. Most metals' empty p shells aren't projected on, so their neighbours' counts and shares take in part of that weight.", "These states are calculated without spin–orbit coupling, which would split Sn 5p.", "The remaining notes are on the crystal's structure and ground state.", "r²SCAN puts grey tin, the reference for Sn, about 0.1 eV per atom too far below white tin, the metal (against the real difference in Mehl et al., arXiv:2010.07168). So a metal's formation energy can be about 0.1 eV too high for each Sn atom, as our fit to measured intermetallics also finds, with a wide scatter. That changes its energy above the hull only where elemental Sn is a competing phase."], "structure": {"cell": {"a": 5.692, "c": 11.374}, "sites": [["Mg", "2a", 0, 0, 0], ["Cu", "2c", 0, 0.5, 0.25], ["Sn", "2b", 0, 0, 0.5], ["Sn", "2d", 0, 0.5, 0.75], ["P", "8g", 0.2311, 0.269, 0.1333]], "relaxed_in": "r²SCAN", "starting_structure": "a calculated one from the Open Quantum Materials Database"}, "values": {"filled_shells": {"Cu 3d": {"electrons_per_atom": 9.6, "centre_eV": -2.72, "lower_mark_eV": -3.7, "upper_mark_eV": -1.0}, "Sn 5s": {"electrons_per_atom": 1.3, "centre_eV": -7.98, "lower_mark_eV": -11.7, "upper_mark_eV": -4.5}, "Sn 5p": {"electrons_per_atom": 2.2, "centre_eV": null, "lower_mark_eV": null, "upper_mark_eV": -1.3}, "P 3p": {"electrons_per_atom": 4.0, "centre_eV": -2.56, "lower_mark_eV": -5.5, "upper_mark_eV": -0.5}}, "states_at_the_fermi_level_per_eV_per_atom": 0.45, "mean_states_per_eV_per_atom_in_ranges_from_the_fermi_level": {"−1.5 to 0 eV": 0.58, "−0.3 to 0 eV": 0.68, "0 to 0.3 eV": 0.31, "0 to 1.5 eV": 0.084}, "shares_at_the_fermi_level_percent": {"P 3p": 71, "Cu 3d": 17, "Sn 5p": 5, "Sn 5s": 1, "the rest": 7}, "states_at_the_fermi_level_per_eV_per_atom_of_its_element": {"Cu 3d": 0.62, "Sn 5s": 0.011, "Sn 5p": 0.081, "P 3p": 0.63}}, "ground_state": {"method": "r²SCAN", "program": "our DFT code", "energy_above_hull_meV_per_atom": 90, "magnetic_order": "none"}, "notes_on_the_results": {"notes": ["Part of Sn 5p lies far down, among the s bands, which pull its lower mark down to −10.5 eV, and can pull its centre too, which comes out at −4.44 eV, so neither is given as a value.", "Within 1.5 eV of the Fermi level the density of states, per eV and atom and averaged over about 0.1 eV, is highest (0.83) at −0.95 eV. Within 1.5 eV of the Fermi level it is lowest (0.000) at +1.15 eV."]}, "run_times": {"this_property": ["Our DFT code, r²SCAN single point with density of states (8 atoms, 7×7×7 k-mesh, 13×13×13 k-mesh for the density of states): 33 s on 16 vCPUs (AMD EPYC)."]}}